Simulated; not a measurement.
{"series": "on α-cristobalite SiO₂(101) with 4.9 single silanols per nm²: first SiHL₃ binds at O–H and loses L as HL; and in this step H₂O replaces the grafted group's L with OH, releasing HL, helped by one H₂O from the gas, which passes the proton on", "what_changes": "the ligand L", "about": "These values are gathered from the members' own records, and the series may have further members that aren't given here. A pair of members is compared in the methods that have both. The methods disagree on it if two put it in opposite orders, each by more than any stated margin, and it's otherwise too close to tell if one is within that margin. Signs are counted likewise. A percentage is null where the mean size is within the margin. Agreement between methods doesn't show that they're right.", "quantities": [{"quantity": "the barrier from the lowest earlier minimum on the surface to the saddle, in eV", "methods_and_checks": ["Plane-wave PAW DFT on slabs in the DFT code, with no zero-point terms. A learned potential proposed the structures, r²SCAN+rVV10 converged them, and any other method is a single point on those. This sort of step missed our check against measurements. Against 4 measured apparent activation energies, of silanes with silica's OH and of water with Al–CH₃, with zero-point terms added, r²SCAN+rVV10 was off by 0.27 eV on average (31% of their mean size), and too low in 2. On the same structures the error was 0.26 eV (30%) in HSE06-D3(BJ), 0.28 eV (33%) in rev-vdW-DF2, 0.48 eV (56%) in RPBE. Of 5 differences over 0.3 eV between those cases, r²SCAN+rVV10 had the right sign in 3, and was off by 0.45 eV (55%) on average. One reference was measured in supercritical CO₂, and one is our slope through two measured rates. No barrier of a metal precursor, or on a nitride, was checked. As a rough test of energies, one molecule's ligand exchanges in r²SCAN+rVV10 released this share of a whole cycle's measured heat, which includes the film's condensation: 72% for Al₂O₃. RPBE has no dispersion term, so can put a state that dispersion binds, as it does a large adsorbed molecule, far too high. The methods' agreement is therefore also counted without it. A value “on a cluster” is a hybrid's on the slab, corrected to the named method on a cluster that is cut from it, and so isn't independent of that hybrid's."], "members": [{"member": "Cl", "note": "Its own record lists a doubt.", "r²SCAN+rVV10": 0.61, "CCSD(T) on a cluster": 0.73, "HSE06-D3(BJ)": 0.64, "rev-vdW-DF2": 0.62, "RPBE": 0.76, "ωB97M-V": 0.63}, {"member": "NMe₂", "r²SCAN+rVV10": 0.94, "CCSD(T) on a cluster": 1.06, "HSE06-D3(BJ)": 1.06, "rev-vdW-DF2": 0.96, "RPBE": 1.25, "ωB97M-V": 1.02}], "agreement": {"margin": 0.03, "all methods but CCSD(T) on a cluster and RPBE": {"on_each_member's_sign": {"agree": 2, "disagree": 0}, "on_each_pair's_order": {"agree": 1, "disagree": 0}}, "all methods": {"on_each_member's_sign": {"agree": 2, "disagree": 0}, "on_each_pair's_order": {"agree": 1, "disagree": 0}}, "HSE06-D3(BJ) against r²SCAN+rVV10": {"on_each_member's_sign": {"agree": 2, "disagree": 0}, "on_each_pair's_order": {"agree": 1, "disagree": 0}, "mean_difference": 0.075, "mean_absolute_difference_as_percent_of_the_mean_size": 9.7, "mean_absolute_difference_in_changes_between_members_as_percent_of_their_mean_size": 27.3}, "rev-vdW-DF2 against r²SCAN+rVV10": {"on_each_member's_sign": {"agree": 2, "disagree": 0}, "on_each_pair's_order": {"agree": 1, "disagree": 0}, "mean_difference": 0.015, "mean_absolute_difference_as_percent_of_the_mean_size": 1.9, "mean_absolute_difference_in_changes_between_members_as_percent_of_their_mean_size": 3.0}, "ωB97M-V against r²SCAN+rVV10": {"on_each_member's_sign": {"agree": 2, "disagree": 0}, "on_each_pair's_order": {"agree": 1, "disagree": 0}, "mean_difference": 0.05, "mean_absolute_difference_as_percent_of_the_mean_size": 6.5, "mean_absolute_difference_in_changes_between_members_as_percent_of_their_mean_size": 18.2}, "CCSD(T) on a cluster against r²SCAN+rVV10": {"on_each_member's_sign": {"agree": 2, "disagree": 0}, "on_each_pair's_order": {"agree": 1, "disagree": 0}, "mean_difference": 0.12, "mean_absolute_difference_as_percent_of_the_mean_size": 15.5, "mean_absolute_difference_in_changes_between_members_as_percent_of_their_mean_size": 0.0}, "RPBE against r²SCAN+rVV10": {"on_each_member's_sign": {"agree": 2, "disagree": 0}, "on_each_pair's_order": {"agree": 1, "disagree": 0}, "mean_difference": 0.23, "mean_absolute_difference_as_percent_of_the_mean_size": 29.7, "mean_absolute_difference_in_changes_between_members_as_percent_of_their_mean_size": 48.5}}}, {"quantity": "the largest rise on the whole way from the reactants to the products, any desorption included, in eV", "methods_and_checks": ["Plane-wave PAW DFT on slabs in the DFT code, with no zero-point terms. A learned potential proposed the structures, r²SCAN+rVV10 converged them, and any other method is a single point on those. This sort of step missed our check against measurements. Against 4 measured apparent activation energies, of silanes with silica's OH and of water with Al–CH₃, with zero-point terms added, r²SCAN+rVV10 was off by 0.27 eV on average (31% of their mean size), and too low in 2. On the same structures the error was 0.26 eV (30%) in HSE06-D3(BJ), 0.28 eV (33%) in rev-vdW-DF2, 0.48 eV (56%) in RPBE. Of 5 differences over 0.3 eV between those cases, r²SCAN+rVV10 had the right sign in 3, and was off by 0.45 eV (55%) on average. One reference was measured in supercritical CO₂, and one is our slope through two measured rates. No barrier of a metal precursor, or on a nitride, was checked. As a rough test of energies, one molecule's ligand exchanges in r²SCAN+rVV10 released this share of a whole cycle's measured heat, which includes the film's condensation: 72% for Al₂O₃. RPBE has no dispersion term, so can put a state that dispersion binds, as it does a large adsorbed molecule, far too high. The methods' agreement is therefore also counted without it. A value “on a cluster” is a hybrid's on the slab, corrected to the named method on a cluster that is cut from it, and so isn't independent of that hybrid's."], "members": [{"member": "Cl", "note": "Its own record lists a doubt.", "r²SCAN+rVV10": 1.0, "CCSD(T) on a cluster": 0.81, "HSE06-D3(BJ)": 0.96, "rev-vdW-DF2": 0.89, "RPBE": 0.76, "ωB97M-V": 0.87}, {"member": "NMe₂", "r²SCAN+rVV10": 1.2, "CCSD(T) on a cluster": 1.11, "HSE06-D3(BJ)": 1.2, "rev-vdW-DF2": 1.2, "RPBE": 1.25, "ωB97M-V": 1.13}], "agreement": {"margin": 0.03, "all methods but CCSD(T) on a cluster and RPBE": {"on_each_member's_sign": {"agree": 2, "disagree": 0}, "on_each_pair's_order": {"agree": 1, "disagree": 0}}, "all methods": {"on_each_member's_sign": {"agree": 2, "disagree": 0}, "on_each_pair's_order": {"agree": 1, "disagree": 0}}, "HSE06-D3(BJ) against r²SCAN+rVV10": {"on_each_member's_sign": {"agree": 2, "disagree": 0}, "on_each_pair's_order": {"agree": 1, "disagree": 0}, "mean_difference": -0.02, "mean_absolute_difference_as_percent_of_the_mean_size": 1.8, "mean_absolute_difference_in_changes_between_members_as_percent_of_their_mean_size": 20.0}, "rev-vdW-DF2 against r²SCAN+rVV10": {"on_each_member's_sign": {"agree": 2, "disagree": 0}, "on_each_pair's_order": {"agree": 1, "disagree": 0}, "mean_difference": -0.055, "mean_absolute_difference_as_percent_of_the_mean_size": 5.0, "mean_absolute_difference_in_changes_between_members_as_percent_of_their_mean_size": 55.0}, "ωB97M-V against r²SCAN+rVV10": {"on_each_member's_sign": {"agree": 2, "disagree": 0}, "on_each_pair's_order": {"agree": 1, "disagree": 0}, "mean_difference": -0.1, "mean_absolute_difference_as_percent_of_the_mean_size": 9.1, "mean_absolute_difference_in_changes_between_members_as_percent_of_their_mean_size": 30.0}, "CCSD(T) on a cluster against r²SCAN+rVV10": {"on_each_member's_sign": {"agree": 2, "disagree": 0}, "on_each_pair's_order": {"agree": 1, "disagree": 0}, "mean_difference": -0.14, "mean_absolute_difference_as_percent_of_the_mean_size": 12.7, "mean_absolute_difference_in_changes_between_members_as_percent_of_their_mean_size": 50.0}, "RPBE against r²SCAN+rVV10": {"on_each_member's_sign": {"agree": 2, "disagree": 0}, "on_each_pair's_order": {"agree": 1, "disagree": 0}, "mean_difference": -0.095, "mean_absolute_difference_as_percent_of_the_mean_size": 13.2, "mean_absolute_difference_in_changes_between_members_as_percent_of_their_mean_size": 145.0}}}, {"quantity": "the saddle's energy from the gas, in eV", "methods_and_checks": ["Plane-wave PAW DFT on slabs in the DFT code, with no zero-point terms. A learned potential proposed the structures, r²SCAN+rVV10 converged them, and any other method is a single point on those. This sort of step missed our check against measurements. Against 4 measured apparent activation energies, of silanes with silica's OH and of water with Al–CH₃, with zero-point terms added, r²SCAN+rVV10 was off by 0.27 eV on average (31% of their mean size), and too low in 2. On the same structures the error was 0.26 eV (30%) in HSE06-D3(BJ), 0.28 eV (33%) in rev-vdW-DF2, 0.48 eV (56%) in RPBE. Of 5 differences over 0.3 eV between those cases, r²SCAN+rVV10 had the right sign in 3, and was off by 0.45 eV (55%) on average. One reference was measured in supercritical CO₂, and one is our slope through two measured rates. No barrier of a metal precursor, or on a nitride, was checked. As a rough test of energies, one molecule's ligand exchanges in r²SCAN+rVV10 released this share of a whole cycle's measured heat, which includes the film's condensation: 72% for Al₂O₃. RPBE has no dispersion term, so can put a state that dispersion binds, as it does a large adsorbed molecule, far too high. The methods' agreement is therefore also counted without it. A value “on a cluster” is a hybrid's on the slab, corrected to the named method on a cluster that is cut from it, and so isn't independent of that hybrid's."], "members": [{"member": "Cl", "note": "Its own record lists a doubt.", "r²SCAN+rVV10": -0.75, "CCSD(T) on a cluster": -0.45, "HSE06-D3(BJ)": -0.61, "rev-vdW-DF2": -0.6, "RPBE": 0.28, "ωB97M-V": -0.58}, {"member": "NMe₂", "r²SCAN+rVV10": -0.43, "CCSD(T) on a cluster": -0.18, "HSE06-D3(BJ)": -0.24, "rev-vdW-DF2": -0.31, "RPBE": 0.62, "ωB97M-V": -0.23}], "agreement": {"margin": 0.03, "all methods but CCSD(T) on a cluster and RPBE": {"on_each_member's_sign": {"agree": 2, "disagree": 0}, "on_each_pair's_order": {"agree": 1, "disagree": 0}}, "all methods": {"on_each_member's_sign": {"agree": 0, "disagree": 2}, "on_each_pair's_order": {"agree": 1, "disagree": 0}}, "HSE06-D3(BJ) against r²SCAN+rVV10": {"on_each_member's_sign": {"agree": 2, "disagree": 0}, "on_each_pair's_order": {"agree": 1, "disagree": 0}, "mean_difference": 0.165, "mean_absolute_difference_as_percent_of_the_mean_size": 28.0, "mean_absolute_difference_in_changes_between_members_as_percent_of_their_mean_size": 15.6}, "rev-vdW-DF2 against r²SCAN+rVV10": {"on_each_member's_sign": {"agree": 2, "disagree": 0}, "on_each_pair's_order": {"agree": 1, "disagree": 0}, "mean_difference": 0.135, "mean_absolute_difference_as_percent_of_the_mean_size": 22.9, "mean_absolute_difference_in_changes_between_members_as_percent_of_their_mean_size": 9.4}, "ωB97M-V against r²SCAN+rVV10": {"on_each_member's_sign": {"agree": 2, "disagree": 0}, "on_each_pair's_order": {"agree": 1, "disagree": 0}, "mean_difference": 0.185, "mean_absolute_difference_as_percent_of_the_mean_size": 31.4, "mean_absolute_difference_in_changes_between_members_as_percent_of_their_mean_size": 9.4}, "CCSD(T) on a cluster against r²SCAN+rVV10": {"on_each_member's_sign": {"agree": 2, "disagree": 0}, "on_each_pair's_order": {"agree": 1, "disagree": 0}, "mean_difference": 0.275, "mean_absolute_difference_as_percent_of_the_mean_size": 46.6, "mean_absolute_difference_in_changes_between_members_as_percent_of_their_mean_size": 15.6}, "RPBE against r²SCAN+rVV10": {"on_each_member's_sign": {"agree": 0, "disagree": 2}, "on_each_pair's_order": {"agree": 1, "disagree": 0}, "mean_difference": 1.04, "mean_absolute_difference_as_percent_of_the_mean_size": 176.3, "mean_absolute_difference_in_changes_between_members_as_percent_of_their_mean_size": 6.3}}}, {"quantity": "the adsorption energy, in eV", "methods_and_checks": ["Plane-wave PAW DFT on slabs in the DFT code, with no zero-point terms. A learned potential proposed the structures, r²SCAN+rVV10 converged them, and any other method is a single point on those. This sort of step missed our check against measurements. Against 4 measured apparent activation energies, of silanes with silica's OH and of water with Al–CH₃, with zero-point terms added, r²SCAN+rVV10 was off by 0.27 eV on average (31% of their mean size), and too low in 2. On the same structures the error was 0.26 eV (30%) in HSE06-D3(BJ), 0.28 eV (33%) in rev-vdW-DF2, 0.48 eV (56%) in RPBE. Of 5 differences over 0.3 eV between those cases, r²SCAN+rVV10 had the right sign in 3, and was off by 0.45 eV (55%) on average. One reference was measured in supercritical CO₂, and one is our slope through two measured rates. No barrier of a metal precursor, or on a nitride, was checked. As a rough test of energies, one molecule's ligand exchanges in r²SCAN+rVV10 released this share of a whole cycle's measured heat, which includes the film's condensation: 72% for Al₂O₃. RPBE has no dispersion term, so can put a state that dispersion binds, as it does a large adsorbed molecule, far too high. The methods' agreement is therefore also counted without it. A value “on a cluster” is a hybrid's on the slab, corrected to the named method on a cluster that is cut from it, and so isn't independent of that hybrid's."], "members": [{"member": "Cl", "note": "Its own record lists a doubt.", "r²SCAN+rVV10": -1.37, "CCSD(T) on a cluster": -1.18, "HSE06-D3(BJ)": -1.25, "rev-vdW-DF2": -1.22, "RPBE": -0.49, "ωB97M-V": -1.21}, {"member": "NMe₂", "r²SCAN+rVV10": -1.37, "CCSD(T) on a cluster": -1.24, "HSE06-D3(BJ)": -1.31, "rev-vdW-DF2": -1.27, "RPBE": -0.64, "ωB97M-V": -1.25}], "agreement": {"margin": 0.03, "all methods but CCSD(T) on a cluster and RPBE": {"on_each_member's_sign": {"agree": 2, "disagree": 0}, "on_each_pair's_order": {"agree": 0, "disagree": 0, "too_close_to_tell": 1}}, "all methods": {"on_each_member's_sign": {"agree": 2, "disagree": 0}, "on_each_pair's_order": {"agree": 0, "disagree": 0, "too_close_to_tell": 1}}, "HSE06-D3(BJ) against r²SCAN+rVV10": {"on_each_member's_sign": {"agree": 2, "disagree": 0}, "on_each_pair's_order": {"agree": 0, "disagree": 0, "too_close_to_tell": 1}, "mean_difference": 0.09, "mean_absolute_difference_as_percent_of_the_mean_size": 6.6, "mean_absolute_difference_in_changes_between_members_as_percent_of_their_mean_size": null}, "rev-vdW-DF2 against r²SCAN+rVV10": {"on_each_member's_sign": {"agree": 2, "disagree": 0}, "on_each_pair's_order": {"agree": 0, "disagree": 0, "too_close_to_tell": 1}, "mean_difference": 0.125, "mean_absolute_difference_as_percent_of_the_mean_size": 9.1, "mean_absolute_difference_in_changes_between_members_as_percent_of_their_mean_size": null}, "ωB97M-V against r²SCAN+rVV10": {"on_each_member's_sign": {"agree": 2, "disagree": 0}, "on_each_pair's_order": {"agree": 0, "disagree": 0, "too_close_to_tell": 1}, "mean_difference": 0.14, "mean_absolute_difference_as_percent_of_the_mean_size": 10.2, "mean_absolute_difference_in_changes_between_members_as_percent_of_their_mean_size": null}, "CCSD(T) on a cluster against r²SCAN+rVV10": {"on_each_member's_sign": {"agree": 2, "disagree": 0}, "on_each_pair's_order": {"agree": 0, "disagree": 0, "too_close_to_tell": 1}, "mean_difference": 0.16, "mean_absolute_difference_as_percent_of_the_mean_size": 11.7, "mean_absolute_difference_in_changes_between_members_as_percent_of_their_mean_size": null}, "RPBE against r²SCAN+rVV10": {"on_each_member's_sign": {"agree": 2, "disagree": 0}, "on_each_pair's_order": {"agree": 0, "disagree": 0, "too_close_to_tell": 1}, "mean_difference": 0.805, "mean_absolute_difference_as_percent_of_the_mean_size": 58.8, "mean_absolute_difference_in_changes_between_members_as_percent_of_their_mean_size": null}}}, {"quantity": "the reaction energy, in eV", "methods_and_checks": ["Plane-wave PAW DFT on slabs in the DFT code, with no zero-point terms. A learned potential proposed the structures, r²SCAN+rVV10 converged them, and any other method is a single point on those. This sort of step missed our check against measurements. Against 4 measured apparent activation energies, of silanes with silica's OH and of water with Al–CH₃, with zero-point terms added, r²SCAN+rVV10 was off by 0.27 eV on average (31% of their mean size), and too low in 2. On the same structures the error was 0.26 eV (30%) in HSE06-D3(BJ), 0.28 eV (33%) in rev-vdW-DF2, 0.48 eV (56%) in RPBE. Of 5 differences over 0.3 eV between those cases, r²SCAN+rVV10 had the right sign in 3, and was off by 0.45 eV (55%) on average. One reference was measured in supercritical CO₂, and one is our slope through two measured rates. No barrier of a metal precursor, or on a nitride, was checked. As a rough test of energies, one molecule's ligand exchanges in r²SCAN+rVV10 released this share of a whole cycle's measured heat, which includes the film's condensation: 72% for Al₂O₃. RPBE has no dispersion term, so can put a state that dispersion binds, as it does a large adsorbed molecule, far too high. The methods' agreement is therefore also counted without it. A value “on a cluster” is a hybrid's on the slab, corrected to the named method on a cluster that is cut from it, and so isn't independent of that hybrid's."], "members": [{"member": "Cl", "note": "Its own record lists a doubt.", "r²SCAN+rVV10": -0.42, "HSE06-D3(BJ)": -0.34, "rev-vdW-DF2": -0.37, "RPBE": -0.24, "ωB97M-V": -0.4}, {"member": "NMe₂", "r²SCAN+rVV10": -0.52, "HSE06-D3(BJ)": -0.47, "rev-vdW-DF2": -0.42, "RPBE": -0.77, "ωB97M-V": -0.51}], "agreement": {"margin": 0.03, "all methods but RPBE": {"on_each_member's_sign": {"agree": 2, "disagree": 0}, "on_each_pair's_order": {"agree": 1, "disagree": 0}}, "all methods": {"on_each_member's_sign": {"agree": 2, "disagree": 0}, "on_each_pair's_order": {"agree": 1, "disagree": 0}}, "HSE06-D3(BJ) against r²SCAN+rVV10": {"on_each_member's_sign": {"agree": 2, "disagree": 0}, "on_each_pair's_order": {"agree": 1, "disagree": 0}, "mean_difference": 0.065, "mean_absolute_difference_as_percent_of_the_mean_size": 13.8, "mean_absolute_difference_in_changes_between_members_as_percent_of_their_mean_size": 30.0}, "rev-vdW-DF2 against r²SCAN+rVV10": {"on_each_member's_sign": {"agree": 2, "disagree": 0}, "on_each_pair's_order": {"agree": 1, "disagree": 0}, "mean_difference": 0.075, "mean_absolute_difference_as_percent_of_the_mean_size": 16.0, "mean_absolute_difference_in_changes_between_members_as_percent_of_their_mean_size": 50.0}, "ωB97M-V against r²SCAN+rVV10": {"on_each_member's_sign": {"agree": 2, "disagree": 0}, "on_each_pair's_order": {"agree": 1, "disagree": 0}, "mean_difference": 0.015, "mean_absolute_difference_as_percent_of_the_mean_size": 3.2, "mean_absolute_difference_in_changes_between_members_as_percent_of_their_mean_size": 10.0}, "RPBE against r²SCAN+rVV10": {"on_each_member's_sign": {"agree": 2, "disagree": 0}, "on_each_pair's_order": {"agree": 1, "disagree": 0}, "mean_difference": -0.035, "mean_absolute_difference_as_percent_of_the_mean_size": 45.7, "mean_absolute_difference_in_changes_between_members_as_percent_of_their_mean_size": 430.0}}}]}